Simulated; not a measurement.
{"material": "Re(0001) on Ni₂Si(210) (Co₂Si structure)", "family": "metal films on silicides and a germanide", "design": {"metal": "Re(0001)", "substrate": "Ni2Si(210)"}, "interface": "Re(0001) on Ni₂Si(210) (Co₂Si structure)", "metal_structure": "hcp", "model": "A clean film on a clean face, at 0 K. It is strained to a common cell with at least six of its atoms to a layer, and never to a smaller one or a multiple of that, even where the two lattices match, so it usually meets the face at many different sites. The work of adhesion is the work to part them, or twice the metal's surface energy if that is less. The contact angle follows from it by the Young–Dupré equation.", "method": "r²SCAN+rVV10 with PAW at 450 eV, in the DFT code. The learned potential PET-MAD searched for the face's reconstruction and the film's placing, and DFT relaxed the lowest that it found, with the ceramic's lower half held and the film's outer layers rigid. There is no dipole correction. Each material's crystal and surface energy, and an insulator's band edges, were calculated once beforehand, and aren't among this design's timed runs.", "check_against_measurements": {"summary": "No measurement of wetting was found for these crystals, so the values are unchecked. On insulating oxides and halides, the same method's changes were 0.73 J/m² off, against 0.84 for predicting none.", "properties": {}}, "work_of_adhesion_J_per_m2": 4.53, "work_to_part_J_per_m2": 4.53, "work_to_part_before_sides_relax_J_per_m2": 5.02, "work_to_part_by_PET_MAD_J_per_m2": 4.04, "given_back_as_sides_relax_J_per_m2": {"film": 0.32, "ceramic": 0.17}, "contact_angle_degrees": 66, "metal_surface_energy_J_per_m2": 3.21, "ceramic_surface_energy_mean_of_both_faces_J_per_m2": 2.19, "first_layer_above_highest_ceramic_atom_angstrom": 1.85, "first_layer_to_nearest_ceramic_atom": {"Re–Si": {"least_angstrom": 2.39, "mean_angstrom": 2.66, "film_atoms": 19, "film_atoms_near_the_least": 12, "near_means_within_angstrom": 0.35}, "Re–Ni": {"least_angstrom": 2.46, "mean_angstrom": 2.6, "film_atoms": 19, "film_atoms_near_the_least": 19, "near_means_within_angstrom": 0.35}}, "in_the_top_angstrom_of_a_cell_of_the_bare_face": "4 Si and 8 Ni", "area_angstrom2": 124.1, "film_principal_strains": [0.0572, -0.0584], "angle_as_laid_between_film_shortest_in_plane_bond_and_face_shortest_repeat_degrees": 19.9, "k_mesh": [4, 2, 1], "crystals": ["Ni₂Si is indexed in Pnma, with a = 4.908 Å, b = 3.693 Å, c = 6.997 Å, as DFT relaxed it. It started from the Crystallography Open Database's entry 2310985, which PET-MAD relaxed first."], "structure_relaxed_by_PET_MAD": {"cell_angstrom": [[0.0, 6.997, 0.0], [-17.737, 0.0, 0.0], [0.0, 0.0, 28.5]], "elements": ["Si", "Si", "Si", "Si", "Ni", "Ni", "Ni", "Ni", "Ni", "Ni", "Ni", "Ni", "Ni", "Ni", "Ni", "Ni", "Ni", "Ni", "Ni", "Ni", "Si", "Si", "Si", "Si", "Si", "Si", "Si", "Si", "Ni", "Ni", "Ni", "Ni", "Ni", "Ni", "Ni", "Ni", "Ni", "Ni", "Ni", "Ni", "Ni", "Ni", "Ni", "Ni", "Si", "Si", "Si", "Si", "Si", "Si", "Si", "Si", "Ni", "Ni", "Ni", "Ni", "Ni", "Ni", "Ni", "Ni", "Ni", "Ni", "Ni", "Ni", "Ni", "Ni", "Ni", "Ni", "Si", "Si", "Si", "Si", "Si", "Si", "Si", "Si", "Ni", "Ni", "Ni", "Ni", "Ni", "Ni", "Ni", "Ni", "Ni", "Ni", "Ni", "Ni", "Ni", "Ni", "Ni", "Ni", "Si", "Si", "Si", "Si", "Si", "Si", "Si", "Si", "Ni", "Ni", "Ni", "Ni", "Ni", "Ni", "Ni", "Ni", "Ni", "Ni", "Ni", "Ni", "Ni", "Ni", "Ni", "Ni", "Si", "Si", "Si", "Si", "Re", "Re", "Re", "Re", "Re", "Re", "Re", "Re", "Re", "Re", "Re", "Re", "Re", "Re", "Re", "Re", "Re", "Re", "Re", "Re", "Re", "Re", "Re", "Re", "Re", "Re", "Re", "Re", "Re", "Re", "Re", "Re", "Re", "Re", "Re", "Re", "Re", "Re", "Re", "Re", "Re", "Re", "Re", "Re", "Re", "Re", "Re", "Re", "Re", "Re", "Re", "Re", "Re", "Re", "Re", "Re", "Re", "Re", "Re", "Re", "Re", "Re", "Re", "Re", "Re", "Re", "Re", "Re", "Re", "Re", "Re", "Re", "Re", "Re", "Re", "Re"], "positions_angstrom": [[-1.596, 4.337, 5.5], [-10.465, 4.337, 5.5], [-6.028, 6.163, 5.505], [-14.896, 6.163, 5.505], [-3.772, 5.594, 5.677], [-12.64, 5.594, 5.677], [-8.207, 4.902, 5.678], [-17.076, 4.902, 5.678], [-5.788, 3.937, 5.796], [-14.657, 3.937, 5.796], [-1.353, 6.564, 5.795], [-10.222, 6.564, 5.795], [-3.391, 3.1, 6.119], [-12.26, 3.1, 6.119], [-7.825, 0.4, 6.119], [-16.694, 0.4, 6.119], [-5.504, 1.392, 6.186], [-14.372, 1.392, 6.186], [-1.068, 2.112, 6.185], [-9.936, 2.112, 6.185], [-3.207, 0.841, 6.126], [-12.076, 0.841, 6.126], [-7.64, 2.659, 6.125], [-16.509, 2.659, 6.125], [-4.586, 4.32, 7.607], [-13.454, 4.32, 7.607], [-0.152, 6.175, 7.606], [-9.021, 6.175, 7.606], [-2.364, 4.958, 7.647], [-11.232, 4.958, 7.647], [-6.799, 5.538, 7.648], [-15.668, 5.538, 7.648], [-0.03, 3.887, 7.784], [-8.898, 3.887, 7.784], [-4.464, 6.609, 7.783], [-13.333, 6.609, 7.783], [-6.468, 3.054, 8.124], [-15.336, 3.054, 8.124], [-2.033, 0.445, 8.124], [-10.902, 0.445, 8.124], [-8.604, 1.446, 8.273], [-17.473, 1.446, 8.273], [-4.169, 2.053, 8.274], [-13.038, 2.053, 8.274], [-6.369, 0.784, 8.234], [-15.237, 0.784, 8.234], [-1.935, 2.716, 8.233], [-10.803, 2.716, 8.233], [-7.666, 4.295, 9.642], [-16.535, 4.295, 9.642], [-3.232, 6.2, 9.642], [-12.101, 6.2, 9.642], [-5.446, 4.945, 9.647], [-14.315, 4.945, 9.647], [-1.012, 5.55, 9.647], [-9.88, 5.55, 9.647], [-3.131, 3.918, 9.795], [-12.0, 3.918, 9.795], [-7.565, 6.577, 9.795], [-16.434, 6.577, 9.795], [-0.695, 3.086, 10.178], [-9.556, 3.082, 10.159], [-5.122, 0.41, 10.152], [-13.991, 0.425, 10.184], [-2.813, 1.47, 10.276], [-11.699, 1.474, 10.283], [-7.229, 2.026, 10.253], [-16.141, 2.03, 10.318], [-0.609, 0.774, 10.317], [-9.482, 0.799, 10.259], [-5.036, 2.719, 10.316], [-13.949, 2.729, 10.269], [-6.326, 6.13, 11.706], [-15.201, 6.281, 11.76], [-1.913, 4.26, 11.783], [-10.754, 4.299, 11.754], [-4.037, 5.436, 11.597], [-12.973, 5.63, 11.862], [-8.51, 4.867, 11.708], [-17.417, 5.006, 11.714], [-6.196, 3.896, 11.961], [-15.098, 4.013, 11.87], [-1.749, 6.516, 11.913], [-10.683, 6.572, 11.766], [-3.847, 3.053, 12.259], [-12.679, 3.172, 12.076], [-8.238, 0.29, 12.119], [-17.119, 0.437, 12.273], [-1.545, 2.02, 12.314], [-10.372, 2.014, 12.29], [-5.965, 1.41, 12.283], [-14.795, 1.552, 12.35], [-3.691, 0.745, 12.248], [-12.578, 0.904, 12.361], [-8.13, 2.59, 12.245], [-17.062, 2.776, 12.305], [-0.544, 6.226, 14.042], [-9.514, 5.904, 13.664], [-5.207, 4.19, 14.108], [-13.883, 4.584, 13.872], [-7.281, 5.428, 13.961], [-16.071, 5.62, 13.843], [-3.013, 4.873, 13.845], [-11.577, 4.491, 14.018], [-0.622, 3.977, 13.903], [-9.244, 3.661, 13.888], [-4.95, 6.427, 13.574], [-13.826, 6.863, 14.068], [-7.007, 2.832, 14.232], [-15.808, 3.223, 14.166], [-2.5, 0.312, 14.176], [-11.42, -0.004, 14.121], [-4.618, 1.834, 14.317], [-13.282, 2.412, 14.253], [-0.224, 1.623, 14.302], [-9.011, 1.089, 14.242], [-2.508, 2.66, 14.348], [-10.965, 2.243, 14.45], [-6.678, 0.614, 14.364], [-15.802, 0.9, 14.306], [-13.437, 8.289, 16.403], [-12.591, 5.792, 16.157], [-11.711, 10.314, 16.45], [-16.307, 9.109, 16.389], [-15.328, 6.475, 16.33], [-14.419, 10.878, 16.318], [-18.95, 9.897, 16.42], [-18.151, 7.269, 16.411], [-17.147, 4.694, 16.133], [-20.955, 8.042, 16.438], [-19.964, 5.482, 16.196], [-23.717, 8.807, 16.473], [-22.829, 6.21, 16.122], [-21.785, 10.622, 16.232], [-26.512, 9.532, 16.314], [-25.679, 6.858, 16.332], [-24.657, 11.356, 16.332], [-28.387, 7.645, 16.426], [-27.533, 5.055, 16.065], [-14.689, 9.353, 18.524], [-13.778, 6.767, 18.542], [-12.898, 11.241, 18.567], [-17.483, 10.105, 18.569], [-16.562, 7.504, 18.539], [-15.671, 4.942, 18.49], [-20.328, 10.856, 18.506], [-19.366, 8.253, 18.564], [-18.446, 5.651, 18.477], [-22.179, 9.014, 18.599], [-21.268, 6.414, 18.421], [-25.001, 9.763, 18.565], [-24.054, 7.146, 18.442], [-23.103, 4.592, 18.442], [-27.775, 10.489, 18.485], [-26.838, 7.906, 18.554], [-25.967, 5.323, 18.489], [-11.912, 8.633, 18.545], [-28.738, 6.041, 18.432], [-13.472, 8.314, 20.775], [-12.538, 5.737, 20.775], [-11.605, 10.156, 20.775], [-16.272, 9.051, 20.775], [-15.339, 6.473, 20.775], [-14.405, 10.892, 20.775], [-19.073, 9.788, 20.775], [-18.14, 7.21, 20.775], [-17.206, 4.632, 20.775], [-20.94, 7.946, 20.775], [-20.007, 5.368, 20.775], [-23.741, 8.683, 20.775], [-22.807, 6.105, 20.775], [-21.874, 10.524, 20.775], [-26.541, 9.419, 20.775], [-25.608, 6.842, 20.775], [-24.674, 11.26, 20.775], [-28.408, 7.578, 20.775], [-27.475, 5.0, 20.775], [-14.717, 9.419, 23.0], [-13.783, 6.841, 23.0], [-12.85, 11.26, 23.0], [-17.517, 10.156, 23.0], [-16.584, 7.578, 23.0], [-15.65, 5.0, 23.0], [-20.318, 10.892, 23.0], [-19.384, 8.314, 23.0], [-18.451, 5.737, 23.0], [-22.185, 9.051, 23.0], [-21.251, 6.473, 23.0], [-24.985, 9.787, 23.0], [-24.052, 7.21, 23.0], [-23.118, 4.632, 23.0], [-27.786, 10.524, 23.0], [-26.852, 7.946, 23.0], [-25.919, 5.368, 23.0], [-11.916, 8.683, 23.0], [-28.72, 6.105, 23.0]]}, "structure_relaxed_by_DFT": {"cell_angstrom": [[0.0, 6.997, 0.0], [-17.737, 0.0, 0.0], [0.0, 0.0, 28.5]], "elements": ["Si", "Si", "Si", "Si", "Ni", "Ni", "Ni", "Ni", "Ni", "Ni", "Ni", "Ni", "Ni", "Ni", "Ni", "Ni", "Ni", "Ni", "Ni", "Ni", "Si", "Si", "Si", "Si", "Si", "Si", "Si", "Si", "Ni", "Ni", "Ni", "Ni", "Ni", "Ni", "Ni", "Ni", "Ni", "Ni", "Ni", "Ni", "Ni", "Ni", "Ni", "Ni", "Si", "Si", "Si", "Si", "Si", "Si", "Si", "Si", "Ni", "Ni", "Ni", "Ni", "Ni", "Ni", "Ni", "Ni", "Ni", "Ni", "Ni", "Ni", "Ni", "Ni", "Ni", "Ni", "Si", "Si", "Si", "Si", "Si", "Si", "Si", "Si", "Ni", "Ni", "Ni", "Ni", "Ni", "Ni", "Ni", "Ni", "Ni", "Ni", "Ni", "Ni", "Ni", "Ni", "Ni", "Ni", "Si", "Si", "Si", "Si", "Si", "Si", "Si", "Si", "Ni", "Ni", "Ni", "Ni", "Ni", "Ni", "Ni", "Ni", "Ni", "Ni", "Ni", "Ni", "Ni", "Ni", "Ni", "Ni", "Si", "Si", "Si", "Si", "Re", "Re", "Re", "Re", "Re", "Re", "Re", "Re", "Re", "Re", "Re", "Re", "Re", "Re", "Re", "Re", "Re", "Re", "Re", "Re", "Re", "Re", "Re", "Re", "Re", "Re", "Re", "Re", "Re", "Re", "Re", "Re", "Re", "Re", "Re", "Re", "Re", "Re", "Re", "Re", "Re", "Re", "Re", "Re", "Re", "Re", "Re", "Re", "Re", "Re", "Re", "Re", "Re", "Re", "Re", "Re", "Re", "Re", "Re", "Re", "Re", "Re", "Re", "Re", "Re", "Re", "Re", "Re", "Re", "Re", "Re", "Re", "Re", "Re", "Re", "Re"], "positions_angstrom": [[-1.596, 4.337, 5.5], [-10.465, 4.337, 5.5], [-6.028, 6.163, 5.505], [-14.896, 6.163, 5.505], [-3.772, 5.594, 5.677], [-12.64, 5.594, 5.677], [-8.207, 4.902, 5.678], [-17.076, 4.902, 5.678], [-5.788, 3.937, 5.796], [-14.657, 3.937, 5.796], [-1.353, 6.564, 5.795], [-10.222, 6.564, 5.795], [-3.391, 3.1, 6.119], [-12.26, 3.1, 6.119], [-7.825, 0.4, 6.119], [-16.694, 0.4, 6.119], [-5.504, 1.392, 6.186], [-14.372, 1.392, 6.186], [-1.068, 2.112, 6.185], [-9.936, 2.112, 6.185], [-3.207, 0.841, 6.126], [-12.076, 0.841, 6.126], [-7.64, 2.659, 6.125], [-16.509, 2.659, 6.125], [-4.586, 4.32, 7.607], [-13.454, 4.32, 7.607], [-0.152, 6.175, 7.606], [-9.021, 6.175, 7.606], [-2.364, 4.958, 7.647], [-11.232, 4.958, 7.647], [-6.799, 5.538, 7.648], [-15.668, 5.538, 7.648], [-0.03, 3.887, 7.784], [-8.898, 3.887, 7.784], [-4.464, 6.609, 7.783], [-13.333, 6.609, 7.783], [-6.468, 3.054, 8.124], [-15.336, 3.054, 8.124], [-2.033, 0.445, 8.124], [-10.902, 0.445, 8.124], [-8.604, 1.446, 8.273], [-17.473, 1.446, 8.273], [-4.169, 2.053, 8.274], [-13.038, 2.053, 8.274], [-6.369, 0.784, 8.234], [-15.237, 0.784, 8.234], [-1.935, 2.716, 8.233], [-10.803, 2.716, 8.233], [-7.666, 4.295, 9.642], [-16.535, 4.295, 9.642], [-3.232, 6.2, 9.642], [-12.101, 6.2, 9.642], [-5.446, 4.945, 9.647], [-14.315, 4.945, 9.647], [-1.012, 5.55, 9.647], [-9.88, 5.55, 9.647], [-3.131, 3.918, 9.795], [-12.0, 3.918, 9.795], [-7.565, 6.577, 9.795], [-16.434, 6.577, 9.795], [-0.688, 3.08, 10.162], [-9.553, 3.079, 10.148], [-5.114, 0.423, 10.14], [-13.988, 0.434, 10.17], [-2.787, 1.446, 10.274], [-11.676, 1.449, 10.279], [-7.216, 2.05, 10.262], [-16.12, 2.053, 10.322], [-0.573, 0.785, 10.342], [-9.443, 0.806, 10.288], [-5.005, 2.714, 10.338], [-13.916, 2.723, 10.287], [-6.292, 6.138, 11.688], [-15.182, 6.253, 11.722], [-1.907, 4.278, 11.731], [-10.751, 4.307, 11.726], [-4.024, 5.486, 11.599], [-12.942, 5.612, 11.819], [-8.506, 4.867, 11.697], [-17.395, 4.977, 11.703], [-6.181, 3.906, 11.948], [-15.07, 3.99, 11.866], [-1.715, 6.525, 11.916], [-10.65, 6.581, 11.775], [-3.826, 3.076, 12.258], [-12.654, 3.15, 12.077], [-8.191, 0.29, 12.128], [-17.075, 0.439, 12.257], [-1.507, 2.056, 12.31], [-10.334, 2.049, 12.289], [-5.914, 1.409, 12.286], [-14.752, 1.524, 12.351], [-3.645, 0.787, 12.268], [-12.528, 0.89, 12.366], [-8.084, 2.585, 12.278], [-17.01, 2.768, 12.332], [-0.498, 6.259, 14.012], [-9.47, 5.958, 13.673], [-5.163, 4.214, 14.08], [-13.856, 4.501, 13.89], [-7.215, 5.481, 13.889], [-16.048, 5.601, 13.787], [-2.966, 4.879, 13.79], [-11.55, 4.515, 13.975], [-0.595, 3.997, 13.886], [-9.176, 3.729, 13.881], [-4.879, 6.464, 13.602], [-13.795, 6.784, 13.995], [-6.952, 2.851, 14.226], [-15.772, 3.187, 14.187], [-2.446, 0.348, 14.152], [-11.394, 0.025, 14.133], [-4.578, 1.88, 14.341], [-13.186, 2.322, 14.241], [-0.157, 1.644, 14.294], [-8.939, 1.134, 14.229], [-2.456, 2.665, 14.374], [-10.858, 2.3, 14.467], [-6.629, 0.638, 14.388], [-15.723, 0.882, 14.33], [-13.427, 8.223, 16.428], [-12.59, 5.76, 16.126], [-11.741, 10.286, 16.451], [-16.295, 9.063, 16.418], [-15.342, 6.426, 16.325], [-14.422, 10.822, 16.365], [-18.932, 9.925, 16.464], [-18.192, 7.258, 16.426], [-17.104, 4.66, 16.047], [-20.934, 8.003, 16.464], [-20.005, 5.51, 16.093], [-23.729, 8.846, 16.514], [-22.882, 6.23, 16.132], [-21.755, 10.655, 16.263], [-26.518, 9.555, 16.356], [-25.691, 6.858, 16.354], [-24.665, 11.363, 16.269], [-28.399, 7.636, 16.445], [-27.574, 5.064, 16.034], [-14.662, 9.286, 18.536], [-13.775, 6.715, 18.519], [-12.882, 11.203, 18.541], [-17.45, 10.037, 18.572], [-16.552, 7.43, 18.527], [-15.662, 4.876, 18.464], [-20.331, 10.817, 18.511], [-19.357, 8.185, 18.565], [-18.453, 5.564, 18.397], [-22.154, 8.962, 18.582], [-21.287, 6.355, 18.4], [-25.002, 9.709, 18.591], [-24.042, 7.11, 18.444], [-23.146, 4.535, 18.396], [-27.794, 10.462, 18.473], [-26.833, 7.858, 18.535], [-25.961, 5.271, 18.419], [-11.906, 8.59, 18.546], [-28.733, 6.005, 18.42], [-13.492, 8.325, 20.757], [-12.558, 5.747, 20.757], [-11.625, 10.166, 20.757], [-16.292, 9.061, 20.757], [-15.359, 6.483, 20.757], [-14.425, 10.902, 20.757], [-19.093, 9.798, 20.757], [-18.159, 7.22, 20.757], [-17.226, 4.642, 20.757], [-20.96, 7.956, 20.757], [-20.026, 5.379, 20.757], [-23.761, 8.693, 20.757], [-22.827, 6.115, 20.757], [-21.894, 10.534, 20.757], [-26.561, 9.429, 20.757], [-25.628, 6.852, 20.757], [-24.694, 11.27, 20.757], [-28.428, 7.588, 20.757], [-27.495, 5.01, 20.757], [-14.736, 9.429, 22.982], [-13.803, 6.852, 22.982], [-12.869, 11.27, 22.982], [-17.537, 10.166, 22.982], [-16.604, 7.588, 22.982], [-15.67, 5.01, 22.982], [-20.338, 10.902, 22.982], [-19.404, 8.324, 22.982], [-18.471, 5.747, 22.982], [-22.205, 9.061, 22.982], [-21.271, 6.483, 22.982], [-25.005, 9.798, 22.982], [-24.072, 7.22, 22.982], [-23.138, 4.642, 22.982], [-27.806, 10.534, 22.982], [-26.872, 7.956, 22.982], [-25.939, 5.379, 22.982], [-11.936, 8.693, 22.982], [-28.739, 6.115, 22.982]]}, "notes_on_the_results": {"warnings": ["The ceramic itself would cleave for less than the work of adhesion, at 4.37 J/m²."]}, "run_times": ["search of a film's placings with PET-MAD (196 atoms): 181 s on 16 vCPUs (AMD EPYC).", "r²SCAN+rVV10 relaxation of a slab (196 atoms): 765 s on 60 vCPUs (AMD EPYC).", "r²SCAN+rVV10 relaxation of a slab, 4 runs (76 to 120 atoms): 76 to 1,211 s each on 16 vCPUs (AMD EPYC, Intel Xeon)."]}